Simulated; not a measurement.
{"formula": "AgAuAl2Te4", "space_group": "I-42m", "property": "electronic permittivity and Born charges", "method": {"name": "HSE06 perturbation theory, with the ions held, on the structure from r²SCAN+rVV10", "program": "dft", "known_error": "In our tests of HSE06 on 19 crystals without moments, the electronic permittivity was typically 2% from the measured one, and at worst 35% too low."}, "notes": ["The structure's stability wasn't tested in HSE06.", "The values leave out spin–orbit coupling.", "The remaining notes are on the crystal's structure and ground state.", "r²SCAN+rVV10 puts Cu's and Ag's filled d levels too high, so such a compound's gap is typically 0.6 to 1.1 eV too narrow, and can close.", "With spin–orbit coupling a gap in r²SCAN+rVV10 is usually too narrow, so it needn't be nearer the real one than the gap without."], "caution": "Some of these results are doubtful; see the notes after them.", "structure": {"cell": {"a": 6.105, "c": 12.846}, "sites": [["Ag", "2a", 0, 0, 0], ["Au", "2b", 0, 0, 0.5], ["Al", "4d", 0, 0.5, 0.25], ["Te", "8i", 0.2482, 0.2482, 0.3694]], "relaxed_in": "r²SCAN+rVV10", "starting_structure": "a calculated one from the Alexandria database"}, "values": {"electronic_permittivity": null, "refractive_index": null, "principal_refractive_indices": null, "birefringence": null, "reflectance_below_the_gap": null, "electronic_polarisability_Å3_per_formula_unit": null, "electronic_permittivity_tensor": null, "born_charges_e": null}, "ground_state": {"method": "r²SCAN+rVV10", "program": "dft", "energy_above_hull_meV_per_atom": 53, "magnetic_order": "none"}, "notes_on_the_results": {"notes": ["Those differ slightly, which adds to the error of any difference between the runs, and can by itself fail a check.", "The numbers that follow are only as calculated, and are too unsure to count as results. The response to a field didn't converge with the k-points of our usual mesh, and no finer one was run.", "Electronic permittivity ε∞, with the ions held: 7.41 in the plane of a and b and 7.91 along c, with a mean of 7.58. Well below the gap and above the vibrations, the mean gives a refractive index of 2.752, and the birefringence is 0.091, with the higher index for a field along c.", "Born charges in e, as means over directions: Ag +1.05, Au +1.36, Al +2.45 (principal values +2.07, +2.63 and +2.63), Te −1.83 (principal values −2.50, −1.69 and −1.29).", "Where the gap without exact exchange is narrow or closed, as it is here, HSE06's electronic permittivity can be far off."]}, "run_times": {"this_property": ["HSE06 single point (8 atoms, 32 k-points): 22 s on 16 vCPUs (Intel Xeon).", "HSE06 DFPT permittivity and Born charges with their ground state (8 atoms, 32 k-points): 15 min on 16 vCPUs (Intel Xeon).", "r²SCAN DFPT permittivity and Born charges with their ground state (8 atoms, 32 k-points): 3.0 min on 4 vCPUs (Intel Xeon).", "r²SCAN DFPT permittivity and Born charges with their ground state (8 atoms, 144 k-points, further k-points of its own for the field's response): 22 s on 16 vCPUs (AMD EPYC).", "Together these used 4.5 vCPU-hours."]}}